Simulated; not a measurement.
{"formula": "CaReO4I", "space_group": "C2/m", "property": "spin–orbit splittings at the band edges", "method": {"name": "r²SCAN with spin–orbit coupling", "program": "dft", "known_error": "In our tests on 11 semiconductors with no atom heavier than tellurium, r²SCAN's split-off energies were typically 5% under the measured ones (in Carrier and Wei, arXiv:cond-mat/0403409), while its gaps are usually too narrow, and its spin splittings have had only one test against measurement (Sakano et al., arXiv:1205.3005)."}, "notes": ["The bands, and so the gap, were made self-consistent with spin–orbit coupling, with no atom moved.", "The crystal has an inversion, which with time reversal keeps every level twofold, so no band's spins are split.", "Coordinates of k are in the reciprocal axes of the conventional cell.", "The remaining notes are on the crystal's structure and ground state.", "The gap in r²SCAN+rVV10 is typically 20 to 30% too narrow, by our tests.", "With spin–orbit coupling a gap in r²SCAN+rVV10 is usually too narrow, so it needn't be nearer the real one than the gap without."], "values": {"r²SCAN_gap_without_the_coupling_eV": 2.01, "r²SCAN_gap_with_the_coupling_eV": 1.87, "valence_top_at": "zone-boundary point k = (1, 0, 0)", "conduction_bottom_at": "Γ", "valence_spin_splitting_meV": 0, "valence_spin_splitting_coefficient_α_eV_Å": 0, "conduction_spin_splitting_meV": 0, "conduction_spin_splitting_coefficient_α_eV_Å": 0}, "structure": {"cell": {"a": 10.669, "b": 7.21, "c": 9.999, "beta": 117.41}, "sites": [["Ca", "4i", 0.198, 0, 0.2103], ["Re", "4i", 0.3813, 0, 0.6681], ["O", "4i", 0.2815, 0, 0.4745], ["O", "4i", 0.4413, 0, 0.2854], ["O", "8j", 0.1585, 0.3061, 0.2582], ["I", "4i", 0.1242, 0, 0.8757]], "relaxed_in": "r²SCAN+rVV10", "starting_structure": "a calculated one from the Alexandria database"}, "ground_state": {"method": "r²SCAN+rVV10", "program": "dft", "energy_above_hull_meV_per_atom": 13, "magnetic_order": "none"}, "notes_on_the_results": {"notes": ["Without the coupling, neither edge is a threefold level that lies clear of the other bands, so no split-off energy is given."]}, "run_times": {"this_property": ["r²SCAN single point (14 atoms, 40 k-points): 16 s on 4 vCPUs (Intel Xeon).", "r²SCAN single point (14 atoms, 120 k-points): 11 s on 16 vCPUs (Intel Xeon).", "r²SCAN single point with band energies (14 atoms, 40 k-points, bands at 75 k-points): 14 s on 16 vCPUs (Intel Xeon).", "r²SCAN single point with band energies (14 atoms, 40 k-points, bands at 21 k-points): 24 s on 4 vCPUs (Intel Xeon).", "r²SCAN+SOC single point with band energies (14 atoms, 40 k-points, with a search for the band edges over many further k-points): 29 s on 16 vCPUs (Intel Xeon).", "Together these used 17 vCPU-minutes."]}}